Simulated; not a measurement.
{"material": "amorphous Ge₅Se₉₅", "nominal_atomic_percent": {"Ge": 5.0, "Se": 95.0}, "how_its_cells_were_made": "A learned potential (a NEP) cooled 6 melts of about 100 atoms (starting temperature 1200 K) at 0.7 K/ps, under 0.3 GPa, and another, PET-MAD, annealed them. VASP, in r²SCAN+rVV10 without spin, then relaxed each glass's atoms and volume at 0 K. The melts were cooled under a load, which was chosen to bring six trial glasses near their measured densities. So fast a quench leaves more disorder than a real glass has, and the composition may really crystallise or unmix.", "cell": "Number 5 of 6. One cell's values scatter about the glass's.", "atoms_in_the_cell": {"Ge": 5, "Se": 95}, "structure": {"method": "A learned potential's quench, last relaxed in r²SCAN+rVV10 by our DFT code.", "cubic_cell_side_angstrom": 14.541, "positions_angstrom": {"Ge": [[14.35, 11.31, 9.99], [13.33, 6.62, 6.48], [2.16, 5.99, 7.4], [5.91, 14.3, 11.04], [6.41, 7.09, 3.67]], "Se": [[10.17, 1.46, 14.16], [13.57, 3.71, 1.4], [12.72, 5.75, 2.07], [13.45, 11.06, 1.46], [11.92, 0.49, 0.9], [1.54, 9.8, 13.0], [0.87, 13.35, 13.51], [2.36, 3.89, 0.4], [1.72, 13.01, 1.16], [14.02, 7.88, 8.4], [8.22, 2.15, 9.26], [8.79, 2.43, 1.26], [7.55, 11.74, 2.16], [1.92, 2.47, 7.73], [6.85, 1.05, 12.8], [0.84, 6.21, 9.37], [5.41, 10.22, 13.95], [4.01, 3.42, 13.23], [11.37, 5.37, 7.07], [4.88, 1.15, 9.44], [0.77, 10.2, 4.7], [2.65, 7.16, 3.18], [8.6, 14.07, 6.49], [8.34, 0.76, 2.82], [2.97, 1.07, 5.05], [5.75, 5.36, 14.39], [10.18, 2.47, 10.48], [7.46, 9.0, 4.64], [11.24, 11.11, 2.1], [5.75, 4.11, 10.94], [7.86, 3.98, 7.8], [3.11, 8.08, 6.7], [12.27, 7.46, 13.4], [14.28, 13.15, 2.4], [12.58, 8.1, 4.76], [4.7, 12.46, 13.99], [0.82, 4.28, 13.22], [4.43, 7.72, 11.83], [1.95, 11.39, 9.01], [10.84, 8.95, 6.09], [12.32, 2.04, 2.58], [7.5, 6.96, 0.49], [6.63, 8.27, 7.85], [11.24, 4.31, 4.91], [5.59, 12.4, 5.0], [10.86, 11.92, 9.06], [9.26, 9.88, 14.04], [12.8, 10.79, 8.21], [12.21, 12.78, 12.43], [10.26, 2.31, 5.59], [1.28, 9.02, 2.71], [2.59, 7.77, 13.36], [13.49, 13.7, 6.52], [3.61, 4.13, 7.85], [4.7, 7.6, 2.04], [14.35, 2.17, 12.96], [4.11, 12.86, 11.75], [13.33, 3.55, 8.97], [4.2, 13.85, 8.09], [7.21, 12.82, 7.86], [7.0, 13.89, 1.4], [1.86, 13.71, 8.44], [7.18, 5.05, 12.46], [13.93, 1.36, 5.84], [1.73, 0.78, 12.63], [11.87, 13.08, 4.84], [4.98, 3.06, 2.5], [7.42, 10.39, 12.73], [4.97, 1.37, 14.14], [7.26, 7.03, 9.78], [10.73, 11.22, 11.24], [11.99, 5.99, 11.56], [14.2, 9.51, 11.54], [0.63, 5.39, 5.63], [0.76, 2.5, 9.78], [7.8, 13.11, 10.16], [4.51, 0.79, 3.41], [4.39, 8.89, 8.46], [11.89, 1.67, 9.06], [9.03, 8.23, 10.75], [11.04, 6.45, 0.58], [7.99, 2.9, 5.7], [3.99, 5.84, 10.53], [11.11, 7.46, 9.94], [10.07, 12.02, 0.26], [13.6, 13.47, 10.69], [8.13, 5.93, 2.49], [8.98, 7.56, 5.86], [5.64, 5.62, 5.39], [1.97, 12.18, 4.75], [5.53, 11.0, 3.08], [3.81, 11.41, 6.09], [0.78, 1.31, 3.96], [4.05, 4.47, 4.06], [9.98, 12.2, 5.81]]}}, "density": {"method": "The volume that VASP's r²SCAN+rVV10 gave after the learned potential's quench.", "known_error": "It was about 4% under the measured density in 32 chalcogenide glasses and films.", "g_per_cm3": 4.25}, "thermal_conductivity": {"method": "Calculated by the harmonic theory of Allen and Feldman, in r²SCAN+rVV10 without spin, by our plane-wave PAW DFT code. That relaxed the cell's atoms again at its volume, to 0.003 eV/Å, and found its force constants by perturbation theory, at 300 eV and Γ. They were interpolated to 4×4×4 wavevectors, with the long-ranged forces of the Born charges. A mode's diffusivity sums its couplings to the others by the heat flux, and we gave that sum's delta function a Gaussian's standard deviation of 0.34 meV, which is four spacings of the lower half of the modes. The modes have Bose–Einstein statistics, and the structure is frozen at every temperature. Anharmonicity, the long free paths of sound waves, any electrons' heat and a film's interfaces are left out.", "known_error": "It usually reads low, and it failed its check on changes. For about 35 chalcogenide glasses and films at room temperature, it gave a median of about 0.75 of the measured value, and 0.6 to 1.15 for eight in ten. Most bulk selenides read about 0.7, as did Ge₂Sb₂Te₅, the best-measured film, while one laboratory's films and two Te-rich glasses mostly read high. It followed the changes among bulk Ge–Ga–Se glasses, but among like tellurides it did worse than assuming none. Other temperatures are unchecked, and many such glasses soften or crystallise below 600 K.", "at_300_k_w_per_m_k": 0.136, "along_x_y_and_z_at_300_k_w_per_m_k": [0.173, 0.113, 0.121], "by_temperature_w_per_m_k": {"100 K": 0.126, "150 K": 0.132, "200 K": 0.134, "250 K": 0.135, "300 K": 0.136, "400 K": 0.137, "500 K": 0.137, "600 K": 0.137}}, "dielectric_response": {"method": "Perturbation theory in r²SCAN+rVV10 by our DFT code, on one shifted k-point, with the ions' part from the harmonic modes at Γ. One soft mode can dominate that part in a cell.", "known_error": "These weren't checked against measurements, and defect levels in a quenched cell's gap can inflate them. In 99 chalcogenide cells the electronic constant was a median 6% above that of a method in VASP, and the static one 9%.", "electronic_dielectric_constant": 7.5, "static_dielectric_constant": 9.37, "mean_born_charges_e": {"Ge": 2.4, "Se": -0.13}}, "run_times": ["r²SCAN+rVV10 relaxation, perturbation theory with a field and Allen–Feldman sums in our DFT code (100 atoms): 1,417 s on 16 vCPUs (AMD EPYC)."]}